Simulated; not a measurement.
{"formula": "K8PaO6", "space_group": "R-3", "property": "Bader charges", "method": {"name": "r²SCAN+rVV10, with Bader's analysis of the density", "program": "our DFT code", "known_error": "In our tests on over 100 crystals, our DFT code's and VASP's mean charges of an element differed by 0.01 e in the median, and by about 0.3 e at most, in perchlorates, where our DFT code's match a calculation with all the electrons."}, "notes": ["Sites are numbered by element in the order of the structure's list, and are given only where an element's atoms differ by 0.05 e or more.", "A Bader charge is not an oxidation state: in a salt it's usually smaller, and in an alloy it also counts how the atoms share the space.", "Our own script averages the atoms' charges, and gives any maximum of the density on a bond between two like atoms of a non-metal or metalloid to those atoms.", "Electrons between the atoms, as in an electride, count as an atom's unless the density has a maximum there.", "The values leave out spin–orbit coupling.", "The remaining notes are on the crystal's structure and ground state.", "Few compounds of Pa have been made, so a missing competing phase is likelier than usual."], "caution": "The crystal's structure or ground state is in some doubt; see the notes after the results.", "structure": {"cell": {"a": 6.586, "c": 31.526}, "sites": [["K", "6c", 0, 0, 0.3333], ["K", "18f", 0, 0.3624, 0.0839], ["Pa", "3a", 0, 0, 0], ["O", "18f", 0, 0.2727, 0.9582]], "relaxed_in": "r²SCAN+rVV10", "starting_structure": "a calculated one from the Alexandria database"}, "values": {"mean_charges_e": {"K": 0.72, "Pa": 2.84, "O": -1.39}, "charges_of_unlike_sites_e": {"K1": 0.8, "K2": 0.7}, "mean_basin_volumes_Å3": {"K": 29.4, "Pa": 16.3, "O": 18.3}, "electrons_outside_the_atoms_per_formula_unit": 0.29}, "ground_state": {"method": "r²SCAN+rVV10", "program": "our DFT code", "energy_above_hull_meV_per_atom": 0, "magnetic_order": "none"}, "notes_on_the_results": {"notes": ["The density has maxima away from the nuclei, whose 0.29 electrons per formula unit belong to no atom.", "The basins leave out 9% of the cell, where the density is under 0.001 electrons per bohr³ or belongs to no atom.", "The remaining notes are on the crystal's structure and ground state.", "r²SCAN puts the filled 5f levels of protactinium too high and the empty ones too low, which can close a gap. Such salts are usually insulators, so the real crystal may well have a gap."]}, "run_times": {"this_property": ["Our DFT code, r²SCAN+rVV10 single point with Bader charges (15 atoms, 256 k-points): 30 s on 16 vCPUs (Intel Xeon)."]}}